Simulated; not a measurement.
{"subject": "Segregation of Cu to the coincidence interface of Mo(110) with N-terminated TiN(111)", "series": ["Guests at the coincidence interface of Mo(110) with N-terminated TiN(111), in which the guest changes", "Cu at the interfaces of Mo (bcc), in which the other material or the faces that meet changes"], "method": "Plane-wave PAW r²SCAN, at a cutoff of 510 eV, with no spin–orbit coupling, zero-point energy or entropy. The periodic cell has 174 sites and one guest for every 0.98 nm² of the interface, 7.7 Å from its images. Its size is fixed, and its second interface, whose atoms are held, is 12.5 Å away across the Mo. The learned potential PET-MAD proposed forms at the interface from 42 starts. r²SCAN relaxed 7 of those forms, mostly the likeliest to be lowest. The perfect crystal, in a cell of 128 sites, was searched likewise. The starts had the guest both on sites and in holes, and an atom that it replaces goes to the perfect crystal. A guest beside a vacancy wasn't tried, and a large one may lie lower there. Nor was it tried on the sites of the TiN or inside that, where it may lie lower. Relaxations ran to 0.015 eV/Å, looser than the program's default, on 4 k-points with a Gaussian smearing of 0.25 eV. Each energy is a single point on 27 k-points, at a smearing of 0.15 eV, with a search for lower electronic states, extrapolated to no smearing. In those the program solves a few k-points and interpolates to the rest, which isn't its default, and the search's trials take a coarser mesh. The other cells' meshes are about as dense. The other methods are such single points on r²SCAN's lowest structures, scaled to their own volume of Mo: PBEsol (480 eV, lengths × 0.9932) and RPBE (480 eV, lengths × 1.008). Neighbours are an element's atoms up to 1.25 times as far as its nearest. A segregation energy is a form's energy less that of the guest's lowest form in the perfect crystal, so a negative one means that the interface binds it. Whether the guest would dissolve or precipitate isn't tested.", "known_errors": "In our tests on 6 cases at interfaces, twice the area moved the lowest segregation energy by 0.04 eV on average (8% of the mean size, and at most 0.11 eV), and the change in the work of separation by 0.07 eV on average (8% of the mean size, and at most 0.18 eV). Harder searches on other potentials found a form over 0.05 eV lower, in the bulk or at the interface, in none of 20 random cases, and on the faces in 4 of 20. None of those tests had a compound wire or SiO2. ", "lab_check": "Too few measurements could be compared to pass or fail our segregation energies at interfaces. Against the only one, a loosely measured enthalpy at Al's interface with Al₂O₃, r²SCAN bound the guest too weakly, by 57% of the measured size.", "clean_interface": {"method": "r²SCAN", "surface_cells_of_wire_and_partner": [14, 13], "angle_between_their_shortest_lattice_vectors_deg": 0.8, "wire_strain_percent": 0, "partner_principal_strains_percent": [0.2, -2.7], "wire_thickness_A": 12.5, "partner_thickness_A": 8.9, "wire_atoms_in_a_full_layer": 14, "wire_atoms_added_at_the_interface": -1, "wires_outer_layers": [{"atoms": 13, "spacing_from_the_partners_first_layer_A": 1.27}], "pairs_across_the_interface": {"Mo-N": {"shortest_A": 2.07, "within_2.7_A": {"pairs_per_nm2": 39.7, "mean_A": 2.13}}, "Mo-Ti": {"shortest_A": 2.92, "within_3.77_A": {"pairs_per_nm2": 39.7, "mean_A": 3.05}}}, "work_of_separation_J_m2": 5.24, "parted_face": "The faces keep the interface's own arrangement or number of atoms, so they aren't both perfect.", "work_of_adhesion_against_a_perfect_face_J_m2": 4.75, "work_of_parting_one_layer_within_the_wire_J_m2": 5.84, "found_by": "learned potentials' searches over translations and the number of the wire's atoms, with the lowest forms relaxed in r²SCAN. The orientation and termination were chosen, and the interface was kept sharp."}, "in_the_perfect_crystal": [{"form": "in place of Mo", "r²SCAN": {"site_without_the_guest": {"neighbours": "14 Mo at a mean 2.91 Å", "Voronoi_volume_A3": 15.6}, "guest_to_neighbours_A": {"Mo": [2.74, 2.75, 2.75, 2.75, 2.75, 2.75, 2.75, 2.75, 3.1, 3.1, 3.1, 3.1, 3.1, 3.1]}, "guest_Voronoi_volume_A3": 15.7, "largest_move_of_the_host_A": 0.05, "guest_Bader_charge_e": -0.35}}], "at_the_interface": [{"form": "in place of Mo, 3.0 Å from the plane", "such_places_per_nm2": 1.02, "r²SCAN": {"site_without_the_guest": {"neighbours": "13 Mo at a mean 2.92 Å", "Voronoi_volume_A3": 16.2}, "guest_to_neighbours_A": {"Mo": [2.67, 2.67, 2.67, 2.71, 2.73, 2.8, 2.82, 2.94, 3.05, 3.05, 3.07, 3.12, 3.31]}, "guest_Voronoi_volume_A3": 16.0, "largest_move_of_the_host_A": 0.1, "guest_Bader_charge_e": -0.4, "segregation_energy_eV": -0.37}}, {"form": "in place of Mo, 3.0 Å from the plane", "such_places_per_nm2": 1.02, "r²SCAN": {"site_without_the_guest": {"neighbours": "13 Mo at a mean 2.91 Å", "Voronoi_volume_A3": 16.1}, "guest_to_neighbours_A": {"Mo": [2.66, 2.66, 2.67, 2.72, 2.73, 2.79, 2.82, 2.98, 3.01, 3.04, 3.05, 3.13, 3.31]}, "guest_Voronoi_volume_A3": 15.9, "largest_move_of_the_host_A": 0.1, "guest_Bader_charge_e": -0.41, "segregation_energy_eV": -0.37}}, {"form": "in place of Mo, 3.0 Å from the plane", "such_places_per_nm2": 1.02, "r²SCAN": {"site_without_the_guest": {"neighbours": "13 Mo at a mean 2.90 Å", "Voronoi_volume_A3": 16.0}, "guest_to_neighbours_A": {"Mo": [2.65, 2.66, 2.68, 2.73, 2.74, 2.78, 2.82, 2.92, 3.03, 3.05, 3.1, 3.11, 3.25]}, "guest_Voronoi_volume_A3": 15.9, "largest_move_of_the_host_A": 0.1, "guest_Bader_charge_e": -0.41, "segregation_energy_eV": -0.3}}, {"form": "in place of Mo, 3.0 Å from the plane (the roomiest site)", "such_places_per_nm2": 1.02, "r²SCAN": {"site_without_the_guest": {"neighbours": "12 Mo at a mean 2.89 Å and 3 N at a mean 4.04 Å", "Voronoi_volume_A3": 16.3}, "guest_to_neighbours_A": {"Mo": [2.68, 2.69, 2.69, 2.71, 2.73, 2.79, 2.81, 2.88, 3.06, 3.07, 3.1, 3.18, 3.29]}, "guest_Voronoi_volume_A3": 16.1, "largest_move_of_the_host_A": 0.17, "guest_Bader_charge_e": -0.39, "segregation_energy_eV": -0.25}}, {"form": "in place of Mo, 2.9 Å from the plane", "such_places_per_nm2": 1.02, "r²SCAN": {"site_without_the_guest": {"neighbours": "13 Mo at a mean 2.91 Å", "Voronoi_volume_A3": 16.0}, "guest_to_neighbours_A": {"Mo": [2.66, 2.67, 2.72, 2.75, 2.75, 2.77, 2.78, 2.88, 3.04, 3.07, 3.08, 3.12, 3.26]}, "guest_Voronoi_volume_A3": 15.9, "largest_move_of_the_host_A": 0.08, "guest_Bader_charge_e": -0.4, "segregation_energy_eV": -0.23}}, {"form": "in place of Mo, 2.9 Å from the plane", "such_places_per_nm2": 1.02, "r²SCAN": {"site_without_the_guest": {"neighbours": "12 Mo at a mean 2.87 Å", "Voronoi_volume_A3": 16.0}, "guest_to_neighbours_A": {"Mo": [2.67, 2.68, 2.74, 2.74, 2.76, 2.78, 2.79, 2.83, 3.02, 3.04, 3.07, 3.09]}, "guest_Voronoi_volume_A3": 15.9, "largest_move_of_the_host_A": 0.1, "guest_Bader_charge_e": -0.39, "segregation_energy_eV": -0.19}}, {"form": "in place of Mo, 0.6 Å from the plane (the tightest site)", "such_places_per_nm2": 1.02, "r²SCAN": {"site_without_the_guest": {"neighbours": "3 N at a mean 2.13 Å and 10 Mo at a mean 2.96 Å", "Voronoi_volume_A3": 13.3}, "guest_off_that_site_A": 0.32, "guest_to_neighbours_A": {"N": [2.34, 2.38, 2.47], "Mo": [2.54, 2.56, 2.8, 2.86, 2.91, 2.91, 2.98, 3.01, 3.05], "Ti": [3.23, 3.25, 3.31]}, "guest_Voronoi_volume_A3": 13.9, "largest_move_of_the_host_A": 0.08, "guest_Bader_charge_e": 0.02, "segregation_energy_eV": 0.39}}], "lowest_form": {"segregation_energy_eV": {"r²SCAN": -0.37, "PBEsol": -0.31, "RPBE": -0.32}, "agreement": "The methods agree on the sign. In r²SCAN, PBEsol and RPBE the interface binds the guest. They span 0.06 eV, or 16% of the largest."}, "cohesion": {"method": "The cell is parted between its two materials by 13 Å of vacuum, with a dipole correction, and relaxed. The change in the work of separation is the guest's energy on the faces less that in its lowest form at the interface (Rice and Wang's measure), so a positive one strengthens it and a negative one embrittles it. This is ideal brittle parting, with no plasticity, and it matters only as far as the guest gathers there. r²SCAN relaxed 5 of the potential's forms on the faces. Some places that would also draw an added Mo atom out of the perfect crystal aren't counted for an added guest. The two materials stay joined at the cell's second interface.", "lab_check": "This sort missed its lab check, of the sign of a guest's effect on adhesion. With the guest in the lowest form that counted on either face, r²SCAN (in some cases r²SCAN+rVV10) had the right sign in 12 of 13 cases where it lowers a measured adhesion, and in 6 of 11 where it raises one (3 of 11 before we found values on oxides' faces unsound, and stopped counting them). With the guest kept on the wire's face those were 9 of 13 and 9 of 11. Most of the measurements are loose, and a bare face can be far more reactive than a real one.", "doubts": ["Some of these results are doubtful; see the notes after them."], "with_the_guest_on_the_face_of_the_wire": {"form": "in place of Mo, 0.2 Å beneath the outermost plane of the face of Mo", "r²SCAN": {"site_without_the_guest": {"neighbours": "8 Mo at a mean 2.81 Å"}, "guest_to_neighbours_A": {"Mo": [2.55, 2.67, 2.69, 2.72, 2.72, 2.96, 3.02, 3.04]}, "largest_move_of_the_host_A": 0.22, "guest_Bader_charge_e": -0.48, "change_in_work_function_eV": -0.05, "segregation_energy_eV": -1.5}, "change_in_work_of_separation_eV_per_guest": {"r²SCAN": -1.13, "PBEsol": -1.08, "RPBE": -1.12}}, "with_the_guest_on_the_face_of_the_other_material": {"form": "added, 1.0 Å beyond the outermost plane of the face of TiN", "r²SCAN": {"guest_to_neighbours_A": {"N": [1.95, 1.96, 1.97], "Ti": [2.56, 2.59, 2.6]}, "largest_move_of_the_host_A": 0.1, "guest_Bader_charge_e": 0.79, "change_in_work_function_eV": -0.97}}, "notes_on_the_results": {"doubts": ["So its faces are metastable, and the value of a guest that disturbs them is unsure by up to about 1.4 eV."]}}, "structure": {"about": "The lowest form at the interface, relaxed in r²SCAN, in Å, from the guest outwards. The interface is normal to z.", "cell": [[7.276, 2.573, 0.0], [-1.819, 12.863, 0.0], [-0.276, -3.55, 21.373]], "atoms": "Cu 0.00 0.00 0.00; Mo -0.31 1.33 2.29; Mo -0.89 -1.18 -2.23; Mo 0.93 -2.51 0.02; Mo -2.70 0.14 0.00; Mo 2.73 0.11 0.00; Mo 0.97 1.43 -2.20; Mo -0.78 2.71 0.04; Mo 1.44 -1.21 2.27; Mo 1.82 -1.14 -2.16; Mo -1.82 -2.45 0.02; Mo -1.55 -1.26 2.33; Mo -1.72 1.40 -2.19; Mo 1.91 2.71 0.02; N 1.21 0.51 3.57; Mo 2.73 1.27 2.36; N -1.76 0.51 3.58; N -0.09 -2.09 3.55; Mo -3.27 1.28 2.34; Mo 0.05 -3.74 -2.19; Mo 3.65 -2.47 0.04; Mo 0.04 0.14 -4.42; Mo -3.51 2.74 -0.01; Mo -0.06 -3.85 2.30; Mo 3.69 1.42 -2.21; Mo 0.08 3.99 -2.21; Mo 1.04 3.84 2.36; N -0.43 3.03 3.61; Ti -0.25 -0.37 4.80; Mo -1.94 3.84 2.33; N 2.81 -2.10 3.57; Mo -2.68 -3.74 -2.19; Mo 0.97 -2.44 -4.39; Mo -0.86 -5.05 0.05; N -3.06 -2.08 3.56; Mo 2.80 -3.74 -2.20; Mo -2.68 0.14 -4.44; Mo 2.78 0.14 -4.40; Mo -2.64 3.98 -2.21; Mo -0.83 2.71 -4.46; Mo 2.84 -3.86 2.31; Mo -1.76 -2.44 -4.41; Mo -2.93 -3.84 2.29; Mo 2.81 4.00 -2.23; N 2.55 3.07 3.61; Mo 1.90 -5.04 0.05; Mo 1.04 5.30 0.01; Ti 1.11 2.20 4.83; Ti 2.70 -0.37 4.79; Mo 1.88 2.71 -4.45; Mo -1.70 5.30 0.02; Ti -1.83 2.19 4.86; Ti 1.30 -2.98 4.81; N -3.38 3.03 3.63; Ti -3.22 -0.35 4.84; Ti -1.63 -2.96 4.79; N 1.36 -4.72 3.60; N -1.54 -4.71 3.60; N -0.33 1.32 6.03; Mo 3.70 -2.44 -4.37; N 1.24 -1.25 5.99; Mo -3.54 2.70 -4.45; N -1.70 -1.25 5.99; N 2.62 1.32 6.01; Mo -0.83 -5.02 -4.39; N 0.98 5.58 3.64; Mo -0.84 -1.15 -6.63; Ti -0.43 4.74 4.90; Mo 1.00 1.41 -6.68; Mo -1.75 -6.31 -2.19; Mo 1.91 -1.13 -6.57; Mo 1.91 -5.02 -4.40; Mo -0.83 6.55 -2.21; Mo 1.01 5.28 -4.46; Mo 1.33 -6.46 2.33; N -3.28 1.33 6.06; Mo -1.56 -6.45 2.32; Mo -1.71 1.41 -6.71; Mo -1.71 5.27 -4.43; N -0.16 -3.84 6.03; Mo 1.90 6.56 -2.22; Mo 2.41 6.40 2.33; Ti 2.50 4.76 4.89; N 1.05 3.89 6.08; N 4.26 -4.73 3.62; Ti 1.18 0.46 7.26; Ti -0.12 -5.56 4.88; N -1.89 3.89 6.09; Ti -1.78 0.44 7.26; Ti -0.21 -2.12 7.26; Mo 0.09 -3.73 -6.58; Ti -3.36 4.73 4.89; N 2.77 -3.84 6.05; Mo 3.73 1.40 -6.66; N -3.09 -3.83 6.01; Mo 0.08 4.02 -6.74; Ti 2.80 -5.56 4.88; Ti -0.40 3.01 7.31; Ti -3.05 -5.56 4.84; Mo -2.65 -3.71 -6.60; Mo -2.62 -7.59 0.04; Ti 2.71 -2.13 7.28; Mo 2.82 -3.74 -6.61; N -0.12 -7.29 3.63; Ti -3.15 -2.11 7.25; Mo -2.64 4.02 -6.71; Ti 2.55 3.02 7.28; Mo 2.82 4.00 -6.75; N -0.28 -0.40 8.46; Ti -3.33 3.01 7.35; Ti 1.31 -4.70 7.33; Ti -1.63 -4.70 7.30; N 1.10 2.17 8.52; N 2.66 -0.39 8.45; N 1.35 -6.42 6.09; Mo 0.04 0.03 -8.96; N -1.58 -6.41 6.08; N -1.85 2.17 8.56; Mo 1.09 -2.33 -8.71; N 1.25 -2.96 8.50; N -3.23 -0.40 8.49; N -1.68 -2.96 8.46; N 2.45 6.46 6.10; Mo -0.83 2.66 -8.85; Ti 1.00 5.59 7.37; Mo 2.86 0.05 -8.93; Mo -2.73 -0.01 -8.97; Mo -1.58 -2.54 -8.89; Mo -0.81 6.58 -6.70; Mo 2.83 7.84 -4.42; Mo 1.84 2.64 -8.91; Mo 1.90 6.60 -6.70; Ti 1.19 -1.22 9.67; Ti -0.34 1.29 9.73; N -0.44 4.74 8.62; Mo 3.72 -2.45 -8.80; Mo -3.50 2.66 -8.86; Ti -1.72 -1.24 9.69; Mo -3.56 6.56 -6.61; N 2.49 4.73 8.59; Ti 2.61 1.30 9.72; Mo -0.90 -5.10 -8.79; N -0.14 -5.55 8.58; Ti -0.11 -7.27 7.38; Ti -3.28 1.28 9.77; Ti -0.22 -3.77 9.69; N 1.46 -0.95 -10.30; N -1.40 -0.99 -10.35; N 0.05 1.51 -10.45; Mo 1.15 5.40 -9.02; Ti 1.05 3.87 9.79; N 2.78 -5.56 8.62; N -3.09 -5.54 8.53; Mo -1.57 5.37 -9.05; Ti -1.90 3.91 9.85; Ti -3.03 -7.27 7.35; N 0.04 -3.62 -10.15; Ti 2.70 -3.80 9.72; Ti -3.15 -3.78 9.66; N 3.00 1.58 -10.35; N -2.91 1.44 -10.51; N -2.95 -3.53 -10.26; N -1.53 3.89 -10.47; N 1.40 3.95 -10.51; N 3.23 -3.85 -10.29; Ti -1.63 -6.38 9.78; Ti 1.31 -6.40 9.89; N -1.56 -8.13 8.62; Mo -0.01 8.02 -9.02; N -0.13 6.44 -10.37; Mo 2.88 7.94 -9.00; Ti 4.27 -6.40 9.83; N 2.76 6.41 -10.36; N -2.99 6.40 -10.32"}, "run_times": ["relaxations with the learned potential PET-MAD, which propose the guest's sites, 3 runs (128 to 174 atoms): 79 to 291 s each on 16 vCPUs (AMD EPYC, Intel Xeon).", "r²SCAN relaxation, 13 runs (128 to 174 atoms): 151 to 1,429 s each on 8 vCPUs (AMD EPYC, Intel Xeon).", "r²SCAN single point, with a search for lower electronic states, in the DFT code, 2 runs (128 to 174 atoms): 35 to 81 s each on one H200.", "r²SCAN single point, with a search for lower electronic states, in the DFT code, 9 runs (128 to 174 atoms): 730 to 3,107 s each on 16 vCPUs (AMD EPYC, Intel Xeon).", "PBEsol stresses of the perfect crystal, for its lattice, in the DFT code (1 atoms): 5 s on 16 vCPUs (AMD EPYC).", "PBEsol single point, with a search for lower electronic states, in the DFT code, 2 runs (128 atoms): 269 to 279 s each on 16 vCPUs (AMD EPYC).", "RPBE stresses of the perfect crystal, for its lattice, in the DFT code (1 atoms): 4 s on 16 vCPUs (AMD EPYC).", "RPBE single point, with a search for lower electronic states, in the DFT code, 2 runs (128 atoms): 164 to 372 s each on 16 vCPUs (AMD EPYC).", "PBEsol single point, with a search for lower electronic states, in the DFT code, 5 runs (174 to 175 atoms): 40 to 61 s each on one H100.", "PBEsol single point, with a search for lower electronic states, in the DFT code, 2 runs (174 atoms): 30 to 34 s each on one H200.", "RPBE single point, with a search for lower electronic states, in the DFT code, 5 runs (174 to 175 atoms): 26 to 54 s each on one H100.", "RPBE single point, with a search for lower electronic states, in the DFT code, 2 runs (174 atoms): 33 to 40 s each on one H200.", "r²SCAN relaxation (174 atoms): 18 s on one H200.", "r²SCAN relaxation, 8 runs (174 to 175 atoms): 19 to 36 s each on one H100.", "r²SCAN single point, with a search for lower electronic states, in the DFT code, 4 runs (174 to 175 atoms): 88 to 154 s each on one H100."]}